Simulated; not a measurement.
{"formula": "Bi2ZnB2O7", "space_group": "Pba2", "property": "the electronic and static permittivities, Born charges and optical vibrations at Γ", "method": {"name": "the dielectric response, starting from the crystal as relaxed in PBE", "program": "our DFT code", "run_in": "PBE", "as_run": ["Our DFT code calculated the response to a field and the vibrations at Γ by perturbation theory in PBE, for the relaxed crystal."], "by_quantity": ["birefringence: PBE, of the electrons alone, at long wavelengths; in size", "refractive index: PBE, of the electrons alone, at long wavelengths"], "in_general": "Perturbation theory gives the electronic permittivity and, except in most magnets, the Born charges. Where it can't take the ground state's functional, another stands in. Harmonic vibrations give the ions' part. Against measurements, r²SCAN's electronic permittivity was typically 5% off (HSE06's 2%), at worst 31% high or 66% low, and the top frequency 3%. Across 120 crystals, r²SCAN's static permittivity was typically 4% off below 20, and 21% above. Our DFT code gives the electrons' response and force constants. A repeat uses VASP. Our own scripts take slopes where runs give only forces or Berry phases, impose symmetry and sum rules, find the modes, and apply Gonze and Lee's formulas."}, "notes": ["Our DFT code calculated the response to a field and the vibrations at Γ by perturbation theory in PBE, for the relaxed crystal."], "structure": {"cell": {"a": 10.956, "b": 11.134, "c": 4.954}, "sites": [["Bi", "4c", 0.0167, 0.1882, 0.0025], ["Bi", "4c", 0.1799, 0.5334, 0], ["Zn", "4c", 0.2424, 0.2603, 0.5119], ["B", "4c", 0.0138, 0.6268, 0.4563], ["B", "4c", 0.1154, 0.9793, 0.4989], ["O", "2a", 0, 0, 0.6221], ["O", "2b", 0, 0.5, 0.3647], ["O", "4c", 0.02, 0.6404, 0.7508], ["O", "4c", 0.0879, 0.3001, 0.3324], ["O", "4c", 0.1283, 0.6733, 0.3148], ["O", "4c", 0.135, 0.021, 0.244], ["O", "4c", 0.1961, 0.9153, 0.6504], ["O", "4c", 0.2007, 0.1753, 0.844]], "relaxed_in": "PBE", "starting_structure": "a measured one from the Crystallography Open Database"}, "values": {"electronic_permittivity": 4.6, "static_permittivity": 22.4, "refractive_index": 2.145, "birefringence": 0.081, "lowest_optical_vibration_at_Γ_in_cm⁻¹": 48, "highest_vibration_at_Γ_without_the_longitudinal_shift_in_cm⁻¹": 1325, "highest_vibration_at_Γ_with_the_longitudinal_shift_in_cm⁻¹": 1367}, "notes_on_the_results": {"notes": ["Electronic permittivity ε∞, with the ions held: 4.77 along a, 4.42 along b and 4.60 along c, with a mean of 4.60. Well below the gap and above the vibrations, the mean gives a refractive index of 2.145, and the birefringence is 0.081.", "Born charges in e, as means over directions, with their range over an element's sites: Bi +4.05 to +4.31, Zn +2.26, B +2.30 to +2.64, O −2.37 to −2.11.", "Static permittivity, with the ions free and the cell held: 34.1 along a, 18.4 along b and 14.6 along c, with a mean of 22.4. Of the 17.8 that the ions add to the mean, 3.04 comes from the vibration at 48 cm⁻¹ (kinetic energy 85% Bi and 11% O) and 1.91 from that at 91 cm⁻¹ (45% Bi, 36% O and 15% Zn). The polar vibrations' mean frequency, weighted by what each adds and taken over inverse squares, is 80 cm⁻¹.", "Optical vibrations at Γ, without the longitudinal shift, run from 48 to 1325 cm⁻¹, and number 141. The lowest one's kinetic energy is 85% Bi and 11% O, and the highest one's 75% B and 25% O. With the field that a long polar wave brings, the highest frequency in any direction is 1367 cm⁻¹."]}, "run_times": {"this_calculation": ["Our DFT code, PBE DFPT Γ-point phonons, permittivity and Born charges with their ground state (48 atoms, 24 k-points, 96-point k-mesh for the field's response in a reduced basis): 21 min on 16 vCPUs (AMD EPYC)."]}}